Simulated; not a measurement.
{"formula": "BaPoO3", "space_group": "P2_1/m", "property": "relaxed structure and formation energy", "method": {"name": "r²SCAN", "program": "our DFT code", "known_error": "On oxides and halides in our tests, it missed measured formation enthalpies by 0.07 eV per atom and volumes by 1% on average."}, "notes": ["A learned potential took the relaxation's first steps, and DFT finished it. No distortion of lower symmetry was looked for, except any that an order of spins or orbitals brings, so the crystal may be unstable against one.", "The values with spin–orbit coupling rest on a further run, with no atom moved. All the others leave it out. In our tests on six compounds, our DFT code and VASP differed by 0.01 eV per atom on average in the coupling's effect on the formation energy.", "The hull is built from a list of measured and predicted phases of these elements, in the same method. Most of those were relaxed by a learned potential and then loosely by DFT, which in a few left the potential's cell as it was.", "Without spin–orbit coupling, which lowers free atoms of Tl, Pb, Bi and Po, the cohesive energy is too high.", "The density takes Po's mass number as 209.", "A label such as O1 counts that element's sites, in the structure's order.", "The formation energy is relative to bcc Ba, simple cubic Po and O₂ molecules.", "Nearly all the compounds of Po from which the hull is built are copies of like elements' compounds, so a missing competing phase is likelier than usual.", "Polonium has no stable isotope, so this crystal is radioactive.", "Without spin–orbit coupling, the gap in r²SCAN of a compound of Pb, Bi or Po can be far wider than the real one, as it is in PbTe and Bi₂Te₃.", "With spin–orbit coupling a gap in r²SCAN is usually too narrow, so it needn't be nearer the real one than the gap without."], "values": {"formation_energy_eV_per_atom": -1.929, "energy_above_hull_meV_per_atom": 24, "cohesive_energy_eV_per_atom": 4.47, "band_gap_eV": 1.82, "gap_is_direct": false, "least_direct_gap_eV": 1.83, "density_g_per_cm3": 6.81, "volume_Å3_per_atom": 19.24, "magnetic_order": "none", "formation_energy_with_spin_orbit_eV_per_atom": -1.816, "band_gap_with_spin_orbit_eV": 1.67, "least_direct_gap_with_spin_orbit_eV": 1.68, "dimensions_of_bonding": 3, "is_polar": false, "nearest_neighbours_Å": {"Po–O": 1.99, "Ba–O": 2.72}, "neighbours": {"Ba": "7 O at 2.72 to 3.08 Å [2 more O at 3.55 Å]", "Po": "4 O (2 at 1.99, 1 at 2.12 and 1 at 2.27 Å) [PoO₄, with angles of 94, 95, 96 and 167°]", "O1": "2 Po at 2.12 and 2.27 Å (167° apart) and 1 Ba at 3.08 Å", "O2": "1 Po at 1.99 Å and 3 Ba (1 at 2.72, 1 at 2.75 and 1 at 2.82 Å)"}, "shortest_distances_of_other_pairs_Å": {"Po–Po": 3.66, "Ba–Po": 3.73}, "lowest_mixture_of_other_formulas": [{"formula": "Ba3Po4O11", "space_group": "P-1", "share_of_atoms": 0.6, "formation_energy_eV_per_atom": -1.808, "structure_is_by_analogy": true}, {"formula": "Ba3Po2O7", "space_group": "Cmcm", "share_of_atoms": 0.4, "formation_energy_eV_per_atom": -2.104, "structure_is_by_analogy": true}], "energy_above_that_mixture_meV_per_atom": -2}, "structure": {"cell": {"a": 4.36, "b": 6.264, "c": 7.338, "beta": 106.22}, "sites": [["Ba", "2e", 0.1711, 0.25, 0.3365], ["Po", "2e", 0.4236, 0.25, 0.8657], ["O", "2e", 0.9221, 0.25, 0.9004], ["O", "4f", 0.3319, 0.0137, 0.6776]], "relaxed_in": "r²SCAN", "before_relaxation": {"source": "a guess, made by putting other elements into another crystal's structure, with its cell estimated from like compounds, by learned potentials and a fit to DFT's volumes", "space_group": "P2_1/m", "cell": {"a": 4.338, "b": 6.232, "c": 7.318, "beta": 105.52}, "sites": [["Ba", "2e", 0.1726, 0.25, 0.3346], ["Po", "2e", 0.4109, 0.25, 0.8625], ["O", "2e", 0.9247, 0.25, 0.8969], ["O", "4f", 0.3277, 0.0128, 0.6722]]}}, "notes_on_the_results": {"notes": ["Through its 7 O, Ba shares edges with 6 Ba and 1 Po, and corners with 6 Po. Through its 4 O, Po shares an edge with 1 Ba, and corners with 6 Ba and 2 Po (Po–O–Po 167°).", "The crystal lies 24 meV per atom above another structure of this formula, one built by analogy with a form of BaPbO₃, in space group I4/mcm. That structure has a formation energy of −1.952 eV per atom and 17.0 Å³ per atom, and is listed with 10 atoms in its primitive cell. On its own mesh of k-points, that structure's gap is 0.1 eV in r²SCAN (a full calculation, which looks between those k-points, may find it up to 1 eV narrower, or closed).", "The relaxed crystal is itself among the listed phases, one built by analogy with a form of BaTeO₃.", "No moments survive from a start with parallel spins.", "The band gap is indirect, from the zone-boundary point k = (0.5, 0, 0) to the zone-boundary point k = (0.5, 0, −0.5). The least direct gap lies at the zone-boundary point k = (0.5, 0, 0). Here k is in the reciprocal axes of the conventional cell."]}, "run_times": {"relaxation_and_ground_state": ["The learned potential PET-MAD, first guess at the structure, which DFT may not use (10 atoms): 8 s on 4 vCPUs (AMD EPYC).", "Our DFT code, r²SCAN single point, 2 runs (10 atoms): 11 s (36 k-points) and 40 s (54 k-points, spin-polarised) on 4 vCPUs (Intel Xeon).", "Our DFT code, r²SCAN relaxation (10 atoms, 54 k-points, 20 steps): 3.4 min on 4 vCPUs (Intel Xeon).", "Our DFT code, r²SCAN relaxation (10 atoms, 192 k-points, 2 steps): 8 s on 16 vCPUs (AMD EPYC).", "Our DFT code, r²SCAN single point with band energies (10 atoms, 54 k-points, bands at 129 k-points): 9 s on 16 vCPUs (Intel Xeon).", "Our DFT code, r²SCAN single point with band energies (10 atoms, 54 k-points, bands at 22 k-points): 18 s on 4 vCPUs (Intel Xeon).", "Our DFT code, r²SCAN+SOC single point with band energies, 2 runs (10 atoms, 36 k-points): 35 s (bands at 13 k-points) and 3.4 min (with a search for the band edges over many further k-points) on 16 vCPUs (Intel Xeon).", "Together these used 87 vCPU-minutes."]}}